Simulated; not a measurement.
{"formula": "CrPd3Au4", "space_group": "Immm", "property": "magnetic moments under pressure", "method": {"name": "r²SCAN, from cells of slightly less and more volume with the shape and atoms relaxed, at 0 K", "program": "dft", "known_error": "In our tests of r²SCAN on three strongly magnetic metals, the net moment's fall with pressure was within 12% of the measured one in two of them, but three times too small in YFe₂, and in 29 crystals whose d ln m/d ln V was 1 or more, another meta-GGA found no magnetic order in half, and typically differed by a factor of two in the rest."}, "notes": ["The values leave out spin–orbit coupling.", "The remaining notes are on the crystal's structure and ground state.", "r²SCAN puts the magnetic metals Cr, Fe and Co too low in energy beside many of their compounds, so one that has been made can seem unstable, most of all where that element is among its competing phases.", "r²SCAN can give a metal moments that are too large, or that the real one lacks, and can choose the wrong order."], "values": {"log_moment_slope_with_log_volume": 0.44, "hydrostatic_bulk_modulus_GPa": 159}, "structure": {"cell": {"a": 3.961, "b": 4.026, "c": 16.22}, "sites": [["Cr", "2a", 0, 0, 0], ["Pd", "2c", 0.5, 0.5, 0], ["Pd", "4j", 0.5, 0, 0.1209], ["Au", "4i", 0, 0, 0.2513], ["Au", "4j", 0.5, 0, 0.3802]], "relaxed_in": "r²SCAN", "starting_structure": "a guess, made by putting other elements into another crystal's structure, and relaxing or resizing it with learned potentials"}, "ground_state": {"method": "r²SCAN", "program": "dft", "energy_above_hull_meV_per_atom": 3, "magnetic_order": "antiferromagnetic"}, "notes_on_the_results": {"notes": ["With 2% less and more volume (steps of 0.02 in ln V), and the shape and atoms relaxed, in the same magnetic order, the pressure changes by +3.36 and −3.00 GPa, which is a bulk modulus of 159 GPa. Each 1% of volume changes a by 0.30%, b by 0.33% and c by 0.37%.", "The integral of the spin density's size, which is 0.53 μB per atom, changes by −0.90% when squeezed and by +0.86% when stretched, so d ln m/d ln V is 0.44."]}, "run_times": {"this_property": ["r²SCAN relaxation in a fixed cell, 7 runs (16 atoms, 324 k-points, spin-polarised): from 60 s (1 step) to 2.9 min (3 steps) on 16 vCPUs (Intel Xeon), summing to 11 min."]}}